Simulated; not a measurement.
{"formula": "Zr5RuSb2", "space_group": "I4/mcm", "property": "orbital make-up of the electronic states", "method": {"name": "r²SCAN, with Löwdin's projections of the states", "program": "our DFT code", "known_error": "In our tests on 61 crystals, our DFT code and VASP agreed within 0.05 eV on a centre and 1 point on a share nine times in ten, but another choice of orbitals often changes a share by 10 to 60% of itself, and typically moves a centre by 0.1 eV, or by 0.3 for an early metal's d and 0.7 for a metal's p."}, "notes": ["Our DFT code projects the states on free atoms' orbitals, made orthogonal by Löwdin's method, and our own script averages over energy, so counts and shares are approximate.", "A shell's centre is the mean energy of the middle 80% of its filled states, over all its element's atoms, and its marks are the means around their 10% and 90% points. Its count includes its share of the bonds, so a formally empty shell has one too.", "Energies are from the Fermi level, and states are counted down to −12 eV, or −17 for Zr 4d, Sb 5s and Sb 5p. A shell may have gaps between its marks, so its centre is a mean and needn't be a level. Weight in a distant band can pull a mark far out, and the centre too.", "Densities of states are of both spins, and are converged to about 5%, except beside narrow peaks and in dips. Those at the Fermi level are averaged over about 0.1 eV, so beside a steep edge they take in its tail.", "The rest of the states lies in shells that aren't named, such as most elements' outer s, or in no orbital, as between the atoms. Most metals' empty p shells aren't projected on, so their neighbours' counts and shares take in part of that weight.", "These states are calculated without spin–orbit coupling, which would split Sb 5p."], "structure": {"cell": {"a": 11.089, "c": 5.649}, "sites": [["Zr", "4b", 0, 0.5, 0.25], ["Zr", "16k", 0.0732, 0.2055, 0], ["Ru", "4a", 0, 0, 0.25], ["Sb", "8h", 0.1628, 0.6628, 0]], "relaxed_in": "r²SCAN", "starting_structure": "a calculated one, made by putting other elements into a structure from the Materials Project or the Crystallography Open Database and relaxing it with the learned potential PET-OMat"}, "values": {"filled_shells": {"Zr 4d": {"electrons_per_atom": 3.1, "centre_eV": -1.89, "lower_mark_eV": -4.7, "upper_mark_eV": -0.3}, "Ru 4d": {"electrons_per_atom": 7.2, "centre_eV": -2.63, "lower_mark_eV": -3.8, "upper_mark_eV": -0.9}, "Sb 5s": {"electrons_per_atom": 1.5, "centre_eV": -10.29, "lower_mark_eV": -10.8, "upper_mark_eV": -8.4}, "Sb 5p": {"electrons_per_atom": 3.7, "centre_eV": -3.67, "lower_mark_eV": -5.1, "upper_mark_eV": -2.0}}, "states_at_the_fermi_level_per_eV_per_atom": 0.96, "mean_states_per_eV_per_atom_in_ranges_from_the_fermi_level": {"−1.5 to 0 eV": 0.88, "−0.3 to 0 eV": 1.02, "0 to 0.3 eV": 0.99, "0 to 1.5 eV": 0.77}, "shares_at_the_fermi_level_percent": {"Zr 4d": 76, "Ru 4d": 11, "Sb 5p": 3, "the rest": 10}, "states_at_the_fermi_level_per_eV_per_atom_of_its_element": {"Zr 4d": 1.16, "Ru 4d": 0.88, "Sb 5s": 0.014, "Sb 5p": 0.1}}, "ground_state": {"method": "r²SCAN", "program": "our DFT code", "energy_above_hull_meV_per_atom": 74, "magnetic_order": "none"}, "notes_on_the_results": {"notes": ["Within 1.5 eV of the Fermi level the density of states, per eV and atom and averaged over about 0.1 eV, is highest (1.07) at −0.15 eV. Within 1.5 eV of the Fermi level it is lowest (0.53) at +1.15 eV."]}, "run_times": {"this_property": ["Our DFT code, r²SCAN single point with density of states (16 atoms, 7×7×7 k-mesh, 13×13×13 k-mesh for the density of states): 75 s on 16 vCPUs (Intel Xeon)."]}}